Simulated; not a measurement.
{"formula": "Mg2ZnN2", "space_group": "I4/mmm", "property": "point defect", "of": {"defect": "Al on Mg's site"}, "method": {"name": "HSE06 supercell at one k-point, with the atoms held where r²SCAN left them after a search in PBEsol, and corrected for its size", "program": "VASP 6.6.1, with our DFT code for the band gap and the permittivities, and pydefect 0.10.1 for the correction"}, "notes": ["Charges from +1 to −1 were calculated, in a supercell of 65 atoms whose images lie 10.0 Å apart. There, at one mean-value k-point, away from Γ, VASP relaxed ten defect structures with PBEsol, and then, with r²SCAN, the best at each charge that the defect held. A relaxation stops, often at its first step in the second functional, once it is predicted to gain under 4 meV more in the first or 8 meV in the second, and that gain is counted. One that runs out of steps may have up to 50 meV left. The size correction (after Kumagai and Oba) uses a static permittivity of 11.7 to 12.7 by axis.", "Only the nearest neighbours are listed, so longer bonds may be left out.", "A shallow level's depth isn't the hybrid's own, since the model takes its mass and permittivity from the study in r²SCAN."], "caution": "Some of these results are doubtful; see the notes after them.", "values": {"host_band_gap_eV": 1.33, "stable_charges": [1, 0], "further_charges_may_be_stable": true, "transition_levels": [{"charges": "+1/0", "above_valence_band_eV": 1.29, "below_conduction_band_eV": 0.04, "kind": "shallow donor"}]}, "structure": {"cell": {"a": 3.128, "c": 12.132}, "sites": [["Mg", "4e", 0, 0, 0.3277], ["Zn", "2a", 0, 0, 0], ["N", "4e", 0, 0, 0.1504]], "relaxed_in": "r²SCAN", "starting_structure": "a calculated one, made by putting other elements into a structure from the Materials Project or the Crystallography Open Database and relaxing it with the learned potential PET-OMat"}, "ground_state": {"method": "r²SCAN", "program": "our DFT code", "energy_above_hull_meV_per_atom": 62, "magnetic_order": "none"}, "notes_on_the_results": {"notes": ["VASP then ran HSE06 on two of the defect's structures and on the perfect cell, with the atoms held. Those are the states that were stable in r²SCAN or might become so, and the hybrid hasn't tested any other charge. The valence-band top is the perfect cell's highest level, moved by r²SCAN's step from its k-point to the true top, and the gap of 1.3 eV is HSE06's by our DFT code.", "As the Fermi level rises through the gap, the defect's charge goes from +1 to 0. (+1/0) is shallow: no deeper state of its electron was found, and a hydrogen-like model with a calculated band mass of 0.42 free-electron masses binds it by roughly 0.038 eV. No negative state was found to be stable in the gap.", "Counting from the valence-band top, the study from r²SCAN's energies, in the same gap, has (+1/0) shallow, about 0.038 eV from the conduction-band bottom by a hydrogen-like model.", "At a charge of +1, it has 5 N at 1.94 to 2.08 Å, where Mg had 5 N at 2.15 to 2.23 Å.", "In HSE06 some of the charge is in a band at a charge of 0, so that state is left out.", "At a charge of −1 the extra electrons spread widely from each of the search's usual starting structures that settled in PBEsol, whose conduction band lies too low. So four distorted starting structures were relaxed again at a k-point where that band lies 0.14 eV higher. None gave a settled structure with those electrons localised in the gap. A DX centre isn't ruled out.", "These further numbers aren't settled. A state at a charge of 0 isn't counted, since some of the charge is in a band. If it is counted, then by HSE06's own states, at +1 and 0, (+1/0) lies 0.08 eV below the conduction-band bottom. The energy of so spread an electron depends on the cell. At its one k-point, the perfect crystal's lowest empty level lies 0.26 eV above the conduction-band bottom, and the electron gains up to 0.17 eV by exchange with itself.", "The remaining notes are on the crystal's structure and ground state.", "The crystal lies 62 meV per atom above another structure of this formula, one from our own calculations in space group I4/mmm too but with its atoms arranged differently.", "At its size, the gap in r²SCAN is typically 20 to 40% too narrow, by our tests, and can be under half the real one."], "on_the_method": {"known_error": "Twenty donors' levels were 0.13 eV from measured ones on average, but the eight deeper than 0.1 eV were 0.3 off and the worst 1.2."}}, "run_times": {"this_property": ["Our DFT code, r²SCAN single point (5 atoms, 144 k-points): 3 s on 4 vCPUs (Intel Xeon Platinum 8488C).", "Our DFT code, HSE06 single point with band energies (5 atoms, 243 k-points, bands at 2 k-points): 17 s on 16 vCPUs (Intel Xeon).", "Our DFT code, r²SCAN single point with band energies (5 atoms, 486 k-points, bands at 4 k-points): 3 s on 4 vCPUs (Intel Xeon 6975P-C).", "Our DFT code, r²SCAN DFPT Γ-point phonons, permittivity and Born charges with their ground state (5 atoms, 400 k-points, further k-points of its own for the field's response): 14 s on 16 vCPUs (AMD EPYC).", "pydefect, finite-size charge corrections, 10 runs: 1 to 4 s each on 4 vCPUs, summing to 21 s.", "Its runs, timed or not, include those on the perfect crystal, and the semilocal search for the defect's structures."]}}